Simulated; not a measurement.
{"formula": "Ca4ScZn5", "space_group": "P4/mmm", "property": "surface energy and work function", "of": {"face": "(1 0 0)", "terminations": ["3 Zn (out of 5 Zn), with Ca4Sc at 1.78 Å beneath it as cut", "2 Zn (out of 5 Zn), with Ca4Sc at 1.78 Å beneath it as cut"]}, "method": {"name": "r²SCAN on a slab", "program": "dft", "known_error": "In our r²SCAN tests, work functions were 0.2 eV too low on average and up to 0.7 (37 faces of 16 crystals), and five elements' mean surface energies within 21% of measurement; compounds' are untested."}, "notes": ["The surface stress is rough: in our test on one face of a metal, it went from 0.8 to 1.9 N/m with the mesh and the thickness.", "The cut shares one plane's atoms unevenly between the two sides, and a face that ends in a whole plane can have very different values.", "The cut breaks 24.8 Ca–Zn (3.13 to 3.21 Å), 6.2 Ca–Ca (3.57 Å), 6.2 Sc–Zn (2.90 Å) and 1.6 Sc–Sc (3.57 Å) bonds per nm², for the two new faces together.", "The slab's two sides differ, so its energy and stress are their means, and any pair of numbers is in the order of the terminations.", "The slab is bare and stoichiometric. A learned potential (PET-OMat) chose its cut and starting positions, from which r²SCAN relaxed it, with its middle held. A reconstruction may have been missed, and no other thickness was tried."], "values": {"mean_surface_energy_J_per_m2": 1.09, "work_function_eV": [3.84, 3.69], "mean_tensile_surface_stress_averaged_over_directions_N_per_m": 0.1, "outer_atoms_move_out_from_slab_middle_A": [{"Zn": {"least": -0.18, "greatest": -0.01}}, {"Zn": -0.05}]}, "structure": {"cell": {"a": 3.568, "c": 18.064}, "sites": [["Ca", "2g", 0, 0, 0.1893], ["Ca", "2g", 0, 0, 0.3965], ["Sc", "1a", 0, 0, 0], ["Zn", "1d", 0.5, 0.5, 0.5], ["Zn", "2h", 0.5, 0.5, 0.0791], ["Zn", "2h", 0.5, 0.5, 0.2943]], "relaxed_in": "r²SCAN", "starting_structure": "a calculated one from the Alexandria database", "slab": {"atoms": 30, "thickness_A": 10.7, "surface_cell": {"a": 3.57, "b": 18.06, "gamma": 90.0}}}, "ground_state": {"method": "r²SCAN", "program": "dft", "energy_above_hull_meV_per_atom": 29, "magnetic_order": "none"}, "notes_on_the_results": {"notes": ["Another cut of this face gives 1.03 J/m², as the mean of its two sides."]}, "run_times": {"this_property": ["The learned potential PET-OMat, first guess at the structure, which DFT may not use (10 atoms): 8 s on 4 vCPUs (AMD EPYC).", "The learned potential PET-OMat, screening and relaxations of candidate slabs, 3 runs (at most 112 atoms): from 35 s (1 face) to 4.7 min (15 faces) on 16 vCPUs (AMD EPYC), summing to 6.0 min.", "r²SCAN relaxation in a fixed cell, 5 runs (cell with vacuum): from 17 s (10 atoms, 121 k-points, 4 steps) to 2.1 min (30 atoms, 22 k-points, 4 steps) on 16 vCPUs, summing to 5.3 min.", "r²SCAN single point, 6 runs: from 18 s (10 atoms, 1,024 k-points) to 43 s (30 atoms, 48 k-points, cell with vacuum) on 16 vCPUs, summing to 3.1 min.", "r²SCAN single point, 2 runs (10 atoms, 256 k-points, cell with vacuum): 51 to 53 s each on 4 vCPUs (Intel Xeon).", "Together these used 4.0 vCPU-hours.", "These runs were for 5 cuts of its faces together."]}}